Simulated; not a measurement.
{"series": "A molecule breaks one of a surface atom's bonds (the etchant: HF; the proton's relay: MeOH; the atom's end groups: F₃; the atom's bonds to the solid: 1; the earlier steps: 2 × HF; the kind of bond: one to the solid)", "what_changes": "the surface and its site", "about": "These values are gathered from the members' own records, and the series may have further members that aren't given here. A pair of members is compared in the methods that have both. The methods disagree on it if two put it in opposite orders, each by more than any stated margin, and it's otherwise too close to tell if one is within that margin. Signs are counted likewise. A percentage is null where the mean size is within the margin. Agreement between methods doesn't show that they're right.", "quantities": [{"quantity": "the adsorption energy, in eV", "methods_and_checks": [{"for": ["amorphous SiO₂ with 4.1 OH per nm²; site 1; (*O)SiF₃; bond to *O (a back bond)", "α-cristobalite SiO₂(101) with 4.9 single silanols per nm²; site 1; (*O)SiF₃; bond to *O (a back bond)"], "about": "Plane-wave PAW DFT on slabs in VASP 6.6.1, with no zero-point terms. A learned potential proposed the structures, r²SCAN+rVV10 converged them, and any other method is a single point on those. Where 17 saddles from the same search were set against experiments, mostly for small molecules on silicon and metals, r²SCAN+rVV10's energy from the gas was off by 0.38 eV on average (70% of their mean size), and too low in 16. Against seven measured activation energies of eliminations from silanes, halodisilanes and germanes in the gas, r²SCAN+rVV10 with zero-point terms was off by 0.18 eV on average (8%), and missed our mark on the changes between like reactions (0.28 eV off, or about 100% of their mean size). On those molecules ωB97M-V (7%) and CCSD(T) (5%) met our marks. The highest step of one atom's removal didn't predict the measured activation energies of eight whole etches of Si and SiO₂, and missed our mark. Three of those, all by halogens or their atoms, had a stage for which no path to a stable product was found, and the other five were off by 0.8 eV on average (about 80%). These checks, and any counts of repeated searches, are from calculations in our DFT code, another code. The quickest 26 of 28 steps that were searched afresh in both codes had the same sort of outcome, though in one a search found only a part of the path. Their r²SCAN+rVV10 barriers and other energies differed by a mean 0.018 eV (under 2%), and by at most 0.05 eV but for two reaction energies (0.13 and 0.28 eV), whose searches probably found different products. The other 2 weren't compared. RPBE has no dispersion term, so can put a state that dispersion binds, as it does a large adsorbed molecule, far too high. The methods' agreement is therefore also counted without it. A value “on a cluster” is a hybrid's on the slab, corrected to the named method on a cluster that is cut from it, and so isn't independent of that hybrid's."}, {"for": ["β-Si₃N₄(0001) with 6.0 NH₂ and 6.0 NH per nm²; site 1; (*N)SiF₃; bond to *N (a back bond)"], "about": "Plane-wave PAW DFT on slabs in VASP 6.6.1, with no zero-point terms. A learned potential proposed the structures, r²SCAN+rVV10 converged them, and any other method is a single point on those. Where 17 saddles from the same search were set against experiments, mostly for small molecules on silicon and metals, r²SCAN+rVV10's energy from the gas was off by 0.38 eV on average (70% of their mean size), and too low in 16. Against seven measured activation energies of eliminations from silanes, halodisilanes and germanes in the gas, r²SCAN+rVV10 with zero-point terms was off by 0.18 eV on average (8%), and missed our mark on the changes between like reactions (0.28 eV off, or about 100% of their mean size). On those molecules ωB97M-V (7%) and CCSD(T) (5%) met our marks. The highest step of one atom's removal didn't predict the measured activation energies of eight whole etches of Si and SiO₂, and missed our mark. Three of those, all by halogens or their atoms, had a stage for which no path to a stable product was found, and the other five were off by 0.8 eV on average (about 80%). These checks, and any counts of repeated searches, are from calculations in our DFT code, another code. The quickest 26 of 28 steps that were searched afresh in both codes had the same sort of outcome, though in one a search found only a part of the path. Their r²SCAN+rVV10 barriers and other energies differed by a mean 0.018 eV (under 2%), and by at most 0.05 eV but for two reaction energies (0.13 and 0.28 eV), whose searches probably found different products. The other 2 weren't compared. RPBE has no dispersion term, so can put a state that dispersion binds, as it does a large adsorbed molecule, far too high. The methods' agreement is therefore also counted without it."}], "members": [{"member": "amorphous SiO₂ with 4.1 OH per nm²; site 1; (*O)SiF₃; bond to *O (a back bond)", "note": "Its own record lists a doubt. Its path starts with one bond already parted, for which no saddle was located.", "r²SCAN+rVV10": -1.4, "CCSD(T) on a cluster": -1.17, "HSE06-D3(BJ)": -1.22, "rev-vdW-DF2": -1.26, "RPBE": -0.4, "ωB97M-V on a cluster": -1.22}, {"member": "α-cristobalite SiO₂(101) with 4.9 single silanols per nm²; site 1; (*O)SiF₃; bond to *O (a back bond)", "note": "Its own record lists a doubt.", "r²SCAN+rVV10": -1.42, "CCSD(T) on a cluster": -1.12, "HSE06-D3(BJ)": -1.19, "rev-vdW-DF2": -1.26, "RPBE": -0.32, "ωB97M-V on a cluster": -1.19}, {"member": "β-Si₃N₄(0001) with 6.0 NH₂ and 6.0 NH per nm²; site 1; (*N)SiF₃; bond to *N (a back bond)", "note": "Its own record lists a doubt. It counts from a form of the surface 0.13 eV below the prepared one.", "r²SCAN+rVV10": -1.37, "HSE06-D3(BJ)": -1.21, "rev-vdW-DF2": -1.24, "RPBE": -0.38}], "agreement": {"margin": 0.03, "all methods but CCSD(T) on a cluster and RPBE and ωB97M-V on a cluster": {"on_each_member's_sign": {"agree": 3, "disagree": 0}, "on_each_pair's_order": {"agree": 0, "disagree": 0, "too_close_to_tell": 3}}, "all methods": {"on_each_member's_sign": {"agree": 3, "disagree": 0}, "on_each_pair's_order": {"agree": 0, "disagree": 1, "too_close_to_tell": 2}}, "HSE06-D3(BJ) against r²SCAN+rVV10": {"on_each_member's_sign": {"agree": 3, "disagree": 0}, "on_each_pair's_order": {"agree": 0, "disagree": 0, "too_close_to_tell": 3}, "mean_difference": 0.19, "mean_absolute_difference_as_percent_of_the_mean_size": 13.6, "mean_absolute_difference_in_changes_between_members_as_percent_of_their_mean_size": 140.0}, "rev-vdW-DF2 against r²SCAN+rVV10": {"on_each_member's_sign": {"agree": 3, "disagree": 0}, "on_each_pair's_order": {"agree": 0, "disagree": 0, "too_close_to_tell": 3}, "mean_difference": 0.143, "mean_absolute_difference_as_percent_of_the_mean_size": 10.3, "mean_absolute_difference_in_changes_between_members_as_percent_of_their_mean_size": 60.0}, "RPBE against r²SCAN+rVV10": {"on_each_member's_sign": {"agree": 3, "disagree": 0}, "on_each_pair's_order": {"agree": 0, "disagree": 1, "too_close_to_tell": 2}, "mean_difference": 1.03, "mean_absolute_difference_as_percent_of_the_mean_size": 73.7, "mean_absolute_difference_in_changes_between_members_as_percent_of_their_mean_size": 220.0}, "CCSD(T) on a cluster against r²SCAN+rVV10": {"on_each_member's_sign": {"agree": 2, "disagree": 0}, "on_each_pair's_order": {"agree": 0, "disagree": 0, "too_close_to_tell": 1}, "mean_difference": 0.265, "mean_absolute_difference_as_percent_of_the_mean_size": 18.8, "mean_absolute_difference_in_changes_between_members_as_percent_of_their_mean_size": null}, "ωB97M-V on a cluster against r²SCAN+rVV10": {"on_each_member's_sign": {"agree": 2, "disagree": 0}, "on_each_pair's_order": {"agree": 0, "disagree": 0, "too_close_to_tell": 1}, "mean_difference": 0.205, "mean_absolute_difference_as_percent_of_the_mean_size": 14.5, "mean_absolute_difference_in_changes_between_members_as_percent_of_their_mean_size": null}}}, {"quantity": "the reaction energy, in eV", "methods_and_checks": [{"for": ["amorphous SiO₂ with 4.1 OH per nm²; site 1; (*O)SiF₃; bond to *O (a back bond)", "α-cristobalite SiO₂(101) with 4.9 single silanols per nm²; site 1; (*O)SiF₃; bond to *O (a back bond)"], "about": "Plane-wave PAW DFT on slabs in VASP 6.6.1, with no zero-point terms. A learned potential proposed the structures, r²SCAN+rVV10 converged them, and any other method is a single point on those. Where 17 saddles from the same search were set against experiments, mostly for small molecules on silicon and metals, r²SCAN+rVV10's energy from the gas was off by 0.38 eV on average (70% of their mean size), and too low in 16. Against seven measured activation energies of eliminations from silanes, halodisilanes and germanes in the gas, r²SCAN+rVV10 with zero-point terms was off by 0.18 eV on average (8%), and missed our mark on the changes between like reactions (0.28 eV off, or about 100% of their mean size). On those molecules ωB97M-V (7%) and CCSD(T) (5%) met our marks. The highest step of one atom's removal didn't predict the measured activation energies of eight whole etches of Si and SiO₂, and missed our mark. Three of those, all by halogens or their atoms, had a stage for which no path to a stable product was found, and the other five were off by 0.8 eV on average (about 80%). These checks, and any counts of repeated searches, are from calculations in our DFT code, another code. The quickest 26 of 28 steps that were searched afresh in both codes had the same sort of outcome, though in one a search found only a part of the path. Their r²SCAN+rVV10 barriers and other energies differed by a mean 0.018 eV (under 2%), and by at most 0.05 eV but for two reaction energies (0.13 and 0.28 eV), whose searches probably found different products. The other 2 weren't compared. RPBE has no dispersion term, so can put a state that dispersion binds, as it does a large adsorbed molecule, far too high. The methods' agreement is therefore also counted without it. A value “on a cluster” is a hybrid's on the slab, corrected to the named method on a cluster that is cut from it, and so isn't independent of that hybrid's."}, {"for": ["β-Si₃N₄(0001) with 6.0 NH₂ and 6.0 NH per nm²; site 1; (*N)SiF₃; bond to *N (a back bond)"], "about": "Plane-wave PAW DFT on slabs in VASP 6.6.1, with no zero-point terms. A learned potential proposed the structures, r²SCAN+rVV10 converged them, and any other method is a single point on those. Where 17 saddles from the same search were set against experiments, mostly for small molecules on silicon and metals, r²SCAN+rVV10's energy from the gas was off by 0.38 eV on average (70% of their mean size), and too low in 16. Against seven measured activation energies of eliminations from silanes, halodisilanes and germanes in the gas, r²SCAN+rVV10 with zero-point terms was off by 0.18 eV on average (8%), and missed our mark on the changes between like reactions (0.28 eV off, or about 100% of their mean size). On those molecules ωB97M-V (7%) and CCSD(T) (5%) met our marks. The highest step of one atom's removal didn't predict the measured activation energies of eight whole etches of Si and SiO₂, and missed our mark. Three of those, all by halogens or their atoms, had a stage for which no path to a stable product was found, and the other five were off by 0.8 eV on average (about 80%). These checks, and any counts of repeated searches, are from calculations in our DFT code, another code. The quickest 26 of 28 steps that were searched afresh in both codes had the same sort of outcome, though in one a search found only a part of the path. Their r²SCAN+rVV10 barriers and other energies differed by a mean 0.018 eV (under 2%), and by at most 0.05 eV but for two reaction energies (0.13 and 0.28 eV), whose searches probably found different products. The other 2 weren't compared. RPBE has no dispersion term, so can put a state that dispersion binds, as it does a large adsorbed molecule, far too high. The methods' agreement is therefore also counted without it."}], "members": [{"member": "amorphous SiO₂ with 4.1 OH per nm²; site 1; (*O)SiF₃; bond to *O (a back bond)", "note": "Its own record lists a doubt. It's to the lowest product found. The path's own is +0.11 eV in r²SCAN+rVV10.", "r²SCAN+rVV10": -0.2, "HSE06-D3(BJ)": -0.15, "rev-vdW-DF2": -0.24, "RPBE": -0.49}, {"member": "α-cristobalite SiO₂(101) with 4.9 single silanols per nm²; site 1; (*O)SiF₃; bond to *O (a back bond)", "note": "Its own record lists a doubt. It's to the lowest product found. The path's own is -0.10 eV in r²SCAN+rVV10.", "r²SCAN+rVV10": -0.19, "HSE06-D3(BJ)": -0.1, "rev-vdW-DF2": -0.2, "RPBE": -0.53}, {"member": "β-Si₃N₄(0001) with 6.0 NH₂ and 6.0 NH per nm²; site 1; (*N)SiF₃; bond to *N (a back bond)", "note": "Its own record lists a doubt. It counts from a form of the surface 0.13 eV below the prepared one.", "r²SCAN+rVV10": -0.56, "HSE06-D3(BJ)": -0.46, "rev-vdW-DF2": -0.52, "RPBE": -1.06}], "agreement": {"margin": 0.03, "all methods but RPBE": {"on_each_member's_sign": {"agree": 3, "disagree": 0}, "on_each_pair's_order": {"agree": 2, "disagree": 0, "too_close_to_tell": 1}}, "all methods": {"on_each_member's_sign": {"agree": 3, "disagree": 0}, "on_each_pair's_order": {"agree": 2, "disagree": 1}}, "HSE06-D3(BJ) against r²SCAN+rVV10": {"on_each_member's_sign": {"agree": 3, "disagree": 0}, "on_each_pair's_order": {"agree": 2, "disagree": 0, "too_close_to_tell": 1}, "mean_difference": 0.08, "mean_absolute_difference_as_percent_of_the_mean_size": 25.3, "mean_absolute_difference_in_changes_between_members_as_percent_of_their_mean_size": 13.5}, "rev-vdW-DF2 against r²SCAN+rVV10": {"on_each_member's_sign": {"agree": 3, "disagree": 0}, "on_each_pair's_order": {"agree": 2, "disagree": 0, "too_close_to_tell": 1}, "mean_difference": -0.00333, "mean_absolute_difference_as_percent_of_the_mean_size": 9.5, "mean_absolute_difference_in_changes_between_members_as_percent_of_their_mean_size": 21.6}, "RPBE against r²SCAN+rVV10": {"on_each_member's_sign": {"agree": 3, "disagree": 0}, "on_each_pair's_order": {"agree": 2, "disagree": 0, "too_close_to_tell": 1}, "mean_difference": -0.377, "mean_absolute_difference_as_percent_of_the_mean_size": 118.9, "mean_absolute_difference_in_changes_between_members_as_percent_of_their_mean_size": 56.8}}}]}